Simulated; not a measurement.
{"step": "RhCl(CO)2* → RhCl(CO)* + CO*", "covered_by": "Cl*, 6 in the cell, or 5.6 a nm²", "face": "Rh(211)", "about": "Part of a network of reactions for the thermal atomic layer deposition of Rh on itself. The slab was cut from the crystal at rev-vdW-DF2's lattice (a = 3.811 Å), and is 8.4 Å thick, with its lowest 50% of atoms held. It has (111) terraces three atoms wide, between (100) steps. In rev-vdW-DF2's tests of this slab with Cl, CO and an adatom, a finer k-mesh than the energies' moved an energy of adsorption by up to 0.02 eV (1.3%), a wider cell (where the site was the same) by 0.006 eV (0.4%), and more held layers by 0.03 eV (1.7%), where the percentages are of those energies' mean size. The clean slab has no moment in rev-vdW-DF2, but r²SCAN+rVV10 has a magnetic state that is 2 meV an atom lower, which isn't used.", "method": "Plane-wave PAW DFT in our DFT code. rev-vdW-DF2 made the structures and vibrations, from starts that learned potentials proposed, and r²SCAN+rVV10, optB88-vdW and RPBE are single points on those structures. optB88-vdW is close kin to rev-vdW-DF2, so their agreement shows little. RPBE has no dispersion, so it binds large fragments too weakly, to the slab and to each other. A star marks what is adsorbed. Energies are electronic, with no zero-point energy unless they say so. PET-MAD ran with D3 dispersion. The slab is Rh72, with its lowest 36 atoms held, in a cell of 1.07 nm² by 25 Å, with a dipole correction. Its k-mesh is 2×2 shifted for structures and 3×3 for energies, which are extrapolated from a Gaussian smearing of 0.2 eV. Each energy had a search for lower electronic states. rev-vdW-DF2's also tested for a magnet, and the other methods have spin only where it found one. In a bond or a structure the slab's atoms are marked (s) and the layer's (l), and z is from the slab's highest atom under the layer alone. Atoms count as bonded within 1.22 times the sum of their covalent radii plus 0.1 Å, and hollows of different stacking aren't told apart. Wavenumbers are with the slab held still, so by the reduced mass the stretch of a bond to one of its atoms is too low, by up to about half where that atom is much the lighter. The layer is held still too, so the stretch of a heavy atom's bond to one of its light atoms can be several times too low. The layer's copies are spectators, and whatever the equation names is added to them. Every structure has that same count, which stay whole on the slab but are arranged anew, and its energy is taken against the layer alone, as its own search arranged it, which needn't be the lowest way. What is added can squeeze the spectators into the rest of a small cell, which can cost more than on a wide face at this coverage. Only a metal atom that is added, bare or in a complex, may bond to spectators, and not if one of its ligands is their like. Any other bond to one counts as another species, and so as another step. Whether such a layer would form, or last at a process's temperature, isn't tested here. Each reactant and product is at its lowest found, in a cell of its own with the whole layer. But RhCl(CO)2* was sought by landing the free molecule, so a lower form may lie behind a barrier. A path may pass through such a form, and the values still count from the given one.", "the_layer_alone_in_rev-vdW-DF2": {"copies_by_their_bonds": {"Cl to 3 Rh": 3, "Cl to 2 Rh": 3}}, "search": "The learned potential PET-MAD began 18 scans and 40 guesses with the bonds half made, tried tops in 64 further arrangements of the spectators, and refined the lowest. DFT tried 3 of its lowest paths, and a lower one may exist. Moves between sites, of the spectators too, are taken to be faster than the step.", "known_errors": ["Against 15 barriers of small molecules on Ru, Rh, Ir and NiAl, derived from measurements (three are those of functionals that match molecular beams, one of them RPBE), the mean absolute error was 0.41 eV (46% of the mean size) in rev-vdW-DF2, 0.50 (55%) in r²SCAN+rVV10, 0.35 (39%) in optB88-vdW and 0.16 (18%) in RPBE. On average rev-vdW-DF2 put the 7 from the gas 0.56 eV (77%) too low, the 5 splittings on the surface 0.29 eV (31%) too low and the 3 recombinations 0.28 eV (22%) too high. In rev-vdW-DF2, 29 differences between them of over 0.2 eV (0.87 on average) were 58% off, and 86% had the right sign. So rev-vdW-DF2 missed our pass mark (0.2 eV and 25%, with differences under 50% off and 85% right in sign). RPBE met it. Trends between faces are barely tested. No measured case had a halogen, a precursor or a large ligand, or was on Mo or a silicide.", "In all 26 whole reactions that were checked against tabulated enthalpies (of metal halides, carbonyls and RuO₄), all four methods put the way from the gaseous precursor to the film too far uphill, by a mean 1.6 to 1.9 eV a molecule (47% to 57% of the mean size). Their spread doesn't show this error, and how it's shared among the steps is unknown.", "That check is of clean faces. Among spectators only two values were checked, water's binding among O on Ru and CO's barrier to burning among O on Rh (with 0.44 of a layer, against the measured 0.5), and the mean absolute error was 0.18 eV (20% of the mean size) in rev-vdW-DF2, 0.33 (37%) in r²SCAN+rVV10, 0.18 (21%) in optB88-vdW and 0.27 (30%) in RPBE. These are too few for a pass.", "A lower arrangement may exist. A fragment that is no step's reactant has seldom had such a start.", "Of 161 random states and tops on covered faces, a search twice as long from another seed found one lower by over 0.1 eV for 29 (18%), by 1.12 eV at most, and only a higher one for 25. It found one for 1 of the 2 that had none.", "In 14 random cases with no spin in the narrower cells, VASP's r²SCAN+rVV10 gave the saddles' heights over their two ends within 0.008 eV of this program's on average (1.0% of their mean size), and 0.04 eV at worst."], "outcome": "The top is a saddle that was converged on DFT's forces, with a negative curvature along its mode. DFT relaxations from its two sides gave the structures before and after it. Those could stop at 0.05 eV/Å, so either may be a shelf and no true minimum.", "top_above_the_reactants_eV": {"covered": {"rev-vdW-DF2": 0.39, "r²SCAN+rVV10": 0.35, "optB88-vdW": 0.45, "RPBE": 0.59, "range": "0.24 eV, 54% of their mean size (0.10 eV without RPBE)"}, "clean": {"rev-vdW-DF2": 0.04, "r²SCAN+rVV10": 0.05, "optB88-vdW": 0.01, "RPBE": 0.01}}, "top_above_the_free_molecule_eV": {"covered": {"rev-vdW-DF2": -2.76, "r²SCAN+rVV10": -3.33, "optB88-vdW": -2.61, "RPBE": -0.37, "range": "2.96 eV, 131% of their mean size (0.72 eV without RPBE)", "signs": "agree"}, "clean": {"rev-vdW-DF2": -4.34, "r²SCAN+rVV10": -4.88, "optB88-vdW": -4.27, "RPBE": -2.62}}, "rise_of_the_top_from_the_clean_face_eV": {"rev-vdW-DF2": 1.59, "r²SCAN+rVV10": 1.55, "optB88-vdW": 1.66, "RPBE": 2.25, "range": "0.70 eV, 40% of their mean size (0.11 eV without RPBE)", "signs": "agree"}, "rates": {"about": "By transition-state theory, at kT/h over the highest in free energy of the top and the two sides, with no tunnelling, diffusion or count of equivalent paths. Where two fragments meet, a constant is per site, and is to be multiplied by both coverages. The adsorbate's atoms vibrate harmonically on a rigid slab, with imaginary modes and those under 50 cm⁻¹ raised to that, which understates the entropy of what is loosely bound. They leave out the layer's own vibrations and the entropy of its arrangements. The products apart have no energy here, so no rise to them is counted.", "°C": [200, 300, 400], "forward": {"rev-vdW-DF2_zero_point_change_to_the_top_eV": -0.03, "rev-vdW-DF2_prefactor_over_the_top_at_300_°C_per_s": "3.1e+12", "log10_rate_constant_per_s": {"rev-vdW-DF2": [8.6, 9.3, 9.8], "r²SCAN+rVV10": [9.1, 9.7, 10.1], "optB88-vdW": [7.9, 8.8, 9.3], "RPBE": [6.5, 7.6, 8.3], "range": [2.6, 2.1, 1.8], "range_without_RPBE": [1.2, 0.9, 0.8]}}, "from_the_gas": {"about": "Of an ideal gas that is trapped at every collision, and then either leaves or takes this step, on 15 sites a nm². It assumes a free way to where the path begins, which may be a ready hole in the layer, so the real chance may be orders of magnitude lower.", "collisions_per_site_and_s_at_10_Pa": [5800.0, 5300.0, 4900.0], "log10_chance_per_collision_if_the_way_in_is_free": {"rev-vdW-DF2": [0.0, 0.0, 0.0], "r²SCAN+rVV10": [0.0, 0.0, 0.0], "optB88-vdW": [0.0, 0.0, 0.0], "RPBE": [-2.3, -2.9, -3.2], "range": [2.3, 2.9, 3.2], "range_without_RPBE": [0.0, 0.0, 0.0]}}}, "in_rev-vdW-DF2": {"apart": {"RhCl(CO)2*": "Rh to 5 Rh; C to 1 Rh; Cl to 2 Rh"}, "along_the_path": {"before": {"eV_against_the_top_on_the_structures_mesh": -0.27, "parting_Rh1–C4_Å": 2.02, "bonded": "Rh to 5 Rh; C to 1 Rh (×2); Cl to 2 Rh"}, "top": {"eV_against_the_top_on_the_structures_mesh": 0.0, "parting_Rh1–C4_Å": 2.55, "bonded": "Rh to 5 Rh; C to 1 Rh; C to 2 Rh; Cl to 2 Rh"}, "after": {"eV_against_the_top_on_the_structures_mesh": -0.17, "parting_Rh1–C4_Å": 2.87, "bonded": "Rh to 5 Rh; C to 1 Rh; C to 2 Rh; Cl to 2 Rh"}}, "at_the_top": {"bonds_to_the_slab_Å": {"Rh1–Rh(s)": [2.59, 2.66, 2.69, 2.7, 2.71], "C2–Rh(s)": [2.04], "C4–Rh(s)": [1.89, 2.5], "Cl6–Rh(s)": [2.5, 2.52]}, "own_bonds_Å": {"Rh1–C2": 1.96, "C2–O3": 1.17, "C4–O5": 1.17, "Rh1–Cl6": 2.35}, "bader_charge_e": -0.45, "bader_charges_e": {"Rh1": 0.3, "C2": 0.86, "O3": -1.06, "C4": 0.88, "O5": -1.08, "Cl6": -0.35}, "work_function_eV": {"the_layer_alone": 5.68, "with_it": 5.85}, "wavenumbers_cm-1": "194i 53 86 100 110 135 153 170 204 209 273 333 349 402 418 454 1850 1891", "to_the_nearest_spectators_Å": ["C2–Cl(l) 3.14", "Cl6–Cl(l) 3.28", "O5–Cl(l) 3.29"], "structure_Å": "Rh1 0.00 0.00 0.77; C2 -0.04 -1.61 1.89; O3 0.09 -1.92 3.01; C4 -2.38 0.73 1.31; O5 -2.16 1.42 2.22; Cl6 2.17 0.70 1.32; Rh(s) -1.11 0.93 -1.52; Rh(s) 0.98 -0.78 -1.50; Rh(s) 1.31 1.78 -0.79; Rh(s) -0.40 -2.58 0.13; Rh(s) -2.47 -0.70 0.08; Rh(s) -4.49 1.01 -0.02; Rh(s) 3.44 0.12 -0.75; Cl(l) -1.19 -4.49 1.44; Cl(l) 5.16 1.91 1.95; Cl(l) -0.24 4.00 1.54"}}, "doubts": ["The barrier to getting through the layer from the gas has no estimate here, and may be what limits this step.", "Some of these results are doubtful; see the notes after them."], "notes_on_the_results": {"doubts": ["In rev-vdW-DF2 2 of 5 starts of RhCl(CO)2* on the clean face didn't stay as they were. The lowest of those became Rh(CO)2* + Cl*, 0.30 eV below the given state, which may be short-lived.", "On PET-MAD 28 of 112 starts of RhCl(CO)2* on the clean face broke up, so it may split as it lands. Its state is only the lowest that stayed whole."]}, "run_times": ["a search for a fragment's layers with the learned potential PET-MAD (90 atoms): 3,252 s on 16 vCPUs (AMD EPYC).", "anneals by molecular dynamics, and relaxations with a learned potential, and not DFT (78 atoms): 102 s on one shared H100.", "relaxations with a learned potential, and not DFT (78 atoms): 1 s on one shared H100.", "rev-vdW-DF2 relaxation of a slab in our DFT code, 5 runs (78 atoms): 67 to 139 s each on 16 vCPUs (AMD EPYC).", "rev-vdW-DF2 single point on a slab in our DFT code, with a search for lower electronic states, 3 runs (78 to 84 atoms): 26 to 374 s each on 16 vCPUs (AMD EPYC).", "a search for a fragment's poses with the learned potential PET-MAD (78 atoms): 1,270 s on 16 vCPUs (AMD EPYC).", "a search for a step's saddles with the learned potential PET-MAD, 2 runs (78 to 84 atoms): 1,013 to 1,252 s each on 16 vCPUs (AMD EPYC).", "a search for a fragment's poses among spectators with the learned potential PET-MAD (84 atoms): 1,253 s on 16 vCPUs (Intel Xeon).", "rev-vdW-DF2 search for a saddle and its ends in our DFT code, with the learned potential PET-MAD choosing the steps (84 atoms): 1,032 s on 16 vCPUs (AMD EPYC).", "r²SCAN+rVV10 single point on a slab in our DFT code, with a search for lower electronic states, 2 runs (78 to 84 atoms): 181 to 249 s each on 16 vCPUs (AMD EPYC).", "optB88-vdW single point on a slab in our DFT code, with a search for lower electronic states, 2 runs (78 to 84 atoms): 74 to 84 s each on 16 vCPUs (AMD EPYC, Intel Xeon).", "RPBE single point on a slab in our DFT code, with a search for lower electronic states, 2 runs (78 to 84 atoms): 38 to 60 s each on 16 vCPUs (AMD EPYC).", "rev-vdW-DF2 force constants of an adsorbate by finite differences in our DFT code (84 atoms): 3,911 s on 16 vCPUs (Intel Xeon)."]}